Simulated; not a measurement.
{"formula": "K3NdAs2S8", "space_group": "C2/c", "property": "Bader charges", "method": {"name": "r²SCAN+rVV10, with Bader's analysis of the density", "program": "our DFT code", "known_error": "In our tests on ten compounds of lanthanides with 4f in the core, our DFT code's charge on the lanthanide was 0.03 to 0.08 e higher than VASP's, and no other element's differed by more."}, "notes": ["Sites are numbered by element in the order of the structure's list, and are given only where an element's atoms differ by 0.05 e or more.", "A Bader charge is not an oxidation state: in a salt it's usually smaller, and in an alloy it also counts how the atoms share the space.", "Our own script averages the atoms' charges, and gives any maximum of the density on a bond between two like atoms of a non-metal or metalloid to those atoms.", "The remaining notes are on the crystal's structure and ground state.", "Nd is calculated as trivalent, with its 4f electrons held in the core, so their moment and levels are left out. Its PAW file is pslibrary's, regenerated with an added f projector that was set by agreement with VASP.", "The gap in r²SCAN+rVV10 is typically 20 to 30% too narrow, by our tests."], "structure": {"cell": {"a": 10.399, "b": 18.656, "c": 8.76, "beta": 116.27}, "sites": [["K", "4a", 0, 0, 0], ["K", "4e", 0, 0.2364, 0.25], ["K", "4e", 0, 0.4965, 0.25], ["Nd", "4e", 0, 0.7433, 0.25], ["As", "8f", 0.2189, 0.379, 0.1067], ["S", "8f", 0.0109, 0.3587, 0.5123], ["S", "8f", 0.1854, 0.1749, 0.6475], ["S", "8f", 0.2006, 0.1701, 0.0607], ["S", "8f", 0.2451, 0.0084, 0.8708]], "relaxed_in": "r²SCAN+rVV10", "starting_structure": "a measured one from the Crystallography Open Database"}, "values": {"mean_charges_e": {"K": 0.84, "Nd": 1.97, "As": 1.2, "S": -0.86}, "charges_of_unlike_sites_e": {"S1": -0.86, "S2": -0.89, "S3": -0.89, "S4": -0.82}, "mean_basin_volumes_Å3": {"K": 21.6, "Nd": 18.8, "As": 14.0, "S": 32.9}}, "ground_state": {"method": "r²SCAN+rVV10", "program": "our DFT code", "energy_above_hull_meV_per_atom": 0, "magnetic_order_without_4f_moments": "none"}, "run_times": {"this_property": ["Our DFT code, r²SCAN+rVV10 single point with Bader charges (28 atoms, 48 k-points): 35 s on 16 vCPUs (AMD EPYC)."]}}